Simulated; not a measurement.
{"formula": "NiAsO4", "space_group": "I4_1md", "property": "relaxed structure and formation energy", "method": {"name": "r²SCAN+U (U = 2.4 eV on Ni)", "program": "dft", "known_error": "On oxides and halides with a U in our tests, it missed measured formation enthalpies by 0.03 eV per atom and volumes by 1% on average. Its competing phases and elements may have used any of our builds. Put on one zero, their energies agreed within 0.13 meV per atom in nine of ten, but about one magnetic run in fifty ended in another state."}, "notes": ["A learned potential took the relaxation's first steps, and DFT finished it. No distortion of lower symmetry was looked for, except any that an order of spins or orbitals brings, so the crystal may be unstable against one.", "The hull is built from a list of measured and predicted phases of these elements, in the same method. Most of those were relaxed by a learned potential and then loosely by DFT, which in a few left the potential's cell as it was.", "The energies of the metals with a U, and of O₂, F₂ and Cl₂, each have a shift that is fitted to measured formation enthalpies.", "A label such as O1 counts that element's sites, in the structure's order.", "The formation energy is relative to Ni's fitted energy, black As (not its usual form) and O₂'s fitted energy.", "In our tests on oxides, the gap in r²SCAN with a U missed measured ones by 0.5 eV on average, and was about as often too wide as too narrow.", "r²SCAN+U can choose the wrong magnetic order, or give one to a crystal that really has none."], "caution": "Some of these results are doubtful; see the notes after them.", "values": {"formation_energy_eV_per_atom": -1.193, "energy_above_hull_meV_per_atom": 104, "band_gap_eV": 0.31, "gap_is_direct": false, "least_direct_gap_eV": 0.45, "density_g_per_cm3": 5.85, "volume_Å3_per_atom": 9.35, "magnetic_order": "ferromagnetic", "kind_of_order_is_decided_in_this_method": true, "net_moment_μB_per_formula_unit": 1.0, "dimensions_of_bonding": 3, "is_polar": true, "nearest_neighbours_Å": {"As–O": 1.78, "Ni–O": 1.87}, "neighbours": {"Ni": "6 O (2 at 1.87, 2 at 1.94 and 2 at 1.96 Å) [NiO₆ octahedron, angles 76 to 103°]", "As": "6 O (2 at 1.78, 2 at 1.83 and 2 at 1.94 Å) [AsO₆ octahedron, angles 81 to 98°]", "O1": "1 As at 1.78 Å and 2 Ni at 1.87 and 1.96 Å", "O2": "2 As at 1.83 and 1.94 Å and 1 Ni at 1.94 Å"}, "shortest_distances_of_other_pairs_Å": {"Ni–Ni": 3.45}, "lowest_mixture_of_other_formulas": [{"formula": "Ni3(AsO4)2", "space_group": "Cmce", "share_of_atoms": 0.542, "formation_energy_eV_per_atom": -1.414, "structure_is_from": "the Materials Project"}, {"formula": "NiAs2O6", "space_group": "P-31m", "share_of_atoms": 0.375, "formation_energy_eV_per_atom": -1.414, "structure_is_from": "the Materials Project"}, {"formula": "O2", "share_of_atoms": 0.083}], "energy_above_that_mixture_meV_per_atom": 104}, "structure": {"cell": {"a": 6.273, "c": 5.7}, "sites": [["Ni", "4a", 0, 0, 0], ["As", "4a", 0, 0, 0.4881], ["O", "8b", 0, 0.188, 0.254], ["O", "8b", 0, 0.1901, 0.732]], "relaxed_in": "r²SCAN+U (U = 2.4 eV on Ni)", "before_relaxation": {"source": "a calculated one from the Alexandria database", "space_group": "I4_1md", "cell": {"a": 6.382, "c": 5.787}, "sites": [["Ni", "4a", 0, 0, 0], ["As", "4a", 0, 0, 0.4886], ["O", "8b", 0, 0.1873, 0.2546], ["O", "8b", 0, 0.1891, 0.7329]]}}, "notes_on_the_results": {"notes": ["Through its 6 O, Ni shares edges with 2 As, and corners with 4 Ni (Ni–O–Ni 128°) and 4 As. Through its 6 O, As shares edges with 2 Ni, and corners with 4 Ni and 4 As (As–O–As 132°).", "Learned potentials relaxed some other structures of this formula and put them higher, and DFT didn't calculate them. The nearest is in space group P2_1/c, and is estimated to lie about 140 meV per atom higher.", "The relaxed crystal is itself among the listed phases, one from Alexandria.", "Occupations of the d shells' natural orbitals, out of 1 for each spin, with U = 2.4 eV on Ni: Ni, majority 1.00, 0.99 × 2, 0.91, 0.76 and minority 1.00 × 2, 0.99, 0.28, 0.21.", "The electrons with a U may settle in several states, and this is the lowest that a search found in this cell.", "The band gap is indirect, from Γ to a point near k = (0, 0, 0.45). Both edges of the gap belong to the majority spin. The least direct gap within one spin lies at a point near k = (0, 0, 0.31). Here k is in the reciprocal axes of the conventional cell."]}, "run_times": {"relaxation_and_ground_state": ["The learned potential PET-OMat, first guess at the structure, which DFT may not use (12 atoms): 8 s on 4 vCPUs (Intel Xeon).", "r²SCAN+U single point, 15 runs: from 7 s (12 atoms, 5×5×5 k-mesh, light settings) to 31 s (24 atoms, 48 k-points, spin-polarised, light settings) on 4 vCPUs (AMD EPYC), summing to 4.0 min.", "r²SCAN+U single point, 4 runs (spin-polarised): from 10 s (24 atoms, 64 k-points, light settings) to 24 s (24 atoms, 180 k-points) on 16 vCPUs (AMD EPYC), summing to 68 s.", "r²SCAN+U search for the lowest filling of the orbitals, 3 runs (12 atoms, 3×3×3 k-mesh, spin-polarised, light settings): 9 to 10 s each on 4 vCPUs (AMD EPYC), summing to 28 s.", "r²SCAN+U relaxation, 4 runs (spin-polarised): from 16 s (12 atoms, 192 k-points, 7 steps) to 40 s (24 atoms, 5×5×5 k-mesh, 11 steps) on 16 vCPUs (AMD EPYC), summing to 1.8 min.", "r²SCAN+U single point with band energies (12 atoms, 360 k-points, bands at 106 k-points, spin-polarised): 18 s on 16 vCPUs (AMD EPYC).", "r²SCAN+U single point with band energies, 2 runs (12 atoms, 360 k-points, spin-polarised): 24 s (bands at 10 k-points) and 26 s (bands at 9 k-points) on 4 vCPUs (AMD EPYC).", "Together these used 74 vCPU-minutes."]}}